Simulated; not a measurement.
{"formula": "YbBr2", "space_group": "Pbcn", "property": "spin–orbit splittings at the band edges", "method": {"name": "r²SCAN with spin–orbit coupling", "program": "dft", "known_error": "In our tests on 11 semiconductors with no atom heavier than tellurium, r²SCAN's split-off energies were typically 5% under the measured ones (in Carrier and Wei, arXiv:cond-mat/0403409), while its gaps are usually too narrow, and its spin splittings have had only one test against measurement (Sakano et al., arXiv:1205.3005)."}, "notes": ["The bands, and so the gap, were made self-consistent with spin–orbit coupling, with no atom moved.", "The crystal has an inversion, which with time reversal keeps every level twofold, so no band's spins are split.", "The remaining notes are on the crystal's structure and ground state.", "A real form can lie above another if it is made at high pressure or temperature. DFT can also misrank two forms, as r²SCAN puts rutile above anatase, and hcp Co above bcc.", "r²SCAN binds trivalent Yb too weakly, by about 0.6 eV for each Yb atom beyond its usual error, and divalent YbCl₂ by 0.4, in our tests against measurement.", "r²SCAN puts ytterbium's filled 4f states too high, so the real gap may be much wider than r²SCAN's.", "With spin–orbit coupling a gap in r²SCAN+rVV10 is usually too narrow, so it needn't be nearer the real one than the gap without."], "structure": {"cell": {"a": 6.518, "b": 8.106, "c": 7.204}, "sites": [["Yb", "4c", 0, 0.1417, 0.25], ["Br", "8d", 0.2476, 0.1112, 0.5781]], "relaxed_in": "r²SCAN+rVV10", "starting_structure": "a calculated one from the Materials Project"}, "values": {"r²SCAN_gap_without_the_coupling_eV": 1.07, "r²SCAN_gap_with_the_coupling_eV": 0.52, "valence_top_at": "Γ", "conduction_bottom_at": "Γ", "valence_spin_splitting_meV": 0, "valence_spin_splitting_coefficient_α_eV_Å": 0, "conduction_spin_splitting_meV": 0, "conduction_spin_splitting_coefficient_α_eV_Å": 0}, "ground_state": {"method": "r²SCAN+rVV10", "program": "dft", "energy_above_hull_meV_per_atom": 15, "magnetic_order": "none"}, "notes_on_the_results": {"notes": ["Without the coupling, neither edge is a threefold level that lies clear of the other bands, so no split-off energy is given.", "The remaining notes are on the crystal's structure and ground state.", "The crystal lies 15 meV per atom above another structure of this formula, one built by analogy with a form of YbI₂, in space group P-3m1."]}, "run_times": {"this_property": ["r²SCAN single point, 2 runs (12 atoms): 13 s (36 k-points) and 25 s (120 k-points) on 4 vCPUs (AMD EPYC).", "r²SCAN single point with band energies (12 atoms, 36 k-points, bands at 66 k-points): 11 s on 16 vCPUs (AMD EPYC).", "r²SCAN single point with band energies (12 atoms, 36 k-points, bands at 4 k-points): 13 s on 4 vCPUs (AMD EPYC).", "r²SCAN+SOC single point with band energies (12 atoms, 36 k-points, with a search for the band edges over many further k-points): 6.0 min on 16 vCPUs (AMD EPYC).", "Together these used 1.7 vCPU-hours."]}}